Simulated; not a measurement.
{"film": "Ru", "face": "Ru(10-11)", "precursor": "Ru(tmm)(CO)3", "co_reactants": ["H2O"], "abbreviations": {"tmm": "trimethylenemethane, C4H6"}, "about": "A calculated cycle of thermal atomic layer deposition (ALD), in growth on one face of the film itself, so it says nothing of nucleation on another material. Its values are calculated, and use a measurement only where they say so. The precursor and the process may never have been tried, and volatility wasn't calculated. * marks an adsorbed species, (g) a gas and (s) a solid. Formulas show which atoms are joined, and no multiple bonds.", "caveat": "In rev-vdW-DF2's tests of this slab with Cl, CO and an adatom, a finer k-mesh than the energies' moved an energy of adsorption by up to 0.02 eV (1.0%), a wider cell (where the site was the same) by 0.008 eV (0.4%), and more held layers by 0.09 eV (4.8%), where the percentages are of those energies' mean size.", "series": ["Thermal ALD on Ru(10-11) with H2O, in which the metal's precursor changes", "Thermal ALD on Ru(10-11) from Ru(tmm)(CO)3, in which the co-reactant changes", "Thermal ALD from Ru(tmm)(CO)3 and H2O, in which the film or its face changes"], "conditions": "Ru(tmm)(CO)3 at 10 Pa for 2 s, then H2O at 100 Pa for 10 s, each followed by 5 s in vacuum.", "method": {"slab": "The slab was cut from the crystal at rev-vdW-DF2's lattice (a = 2.711, c = 4.276 Å), and is 6.5 Å thick, with its lowest 50% of atoms held. In rev-vdW-DF2 its surface energy is 10% above that of the lowest face that was tried, (0001).", "dft": "Plane-wave PAW DFT in our DFT code. Each adsorbed fragment and each step was calculated alone on a slab about 11 to 14 Å wide. Learned potentials proposed poses and paths, and rev-vdW-DF2 gave the structures and the adsorbates' harmonic vibrations. r²SCAN+rVV10, optB88-vdW and RPBE are single points on those. optB88-vdW is close kin to rev-vdW-DF2, so their agreement shows little. RPBE has no dispersion, and can leave a molecule unbound on those structures, which acts as a false barrier to its landing, so its kinetics means little for bulky precursors.", "network": "The steps were listed by rule: the loss of each ligand, the scissions of small fragments, chosen transfers of H and of ligands, and the ways to volatile products. A step outside that list may be faster. A metal complex or silane that any of our cycles doses is taken only in the pose in which it lands, even where a step makes it on the face. Some have a form that is lower by 0.2 to about 2 eV, so such a step can be far too slow. A larger ligand breaks down only by the one or two routes that a rough search with the learned potential PET-MAD found easiest, and takes H in one order. That choice matters: for one Ru precursor, adding other cycles' carbon fragments cut the growth 7 to 600 times, and the precursor's own deposition thousands of times.", "rates": "Harmonic transition-state theory, on the adsorbates' own modes less a saddle's lowest, with those under 50 cm⁻¹ raised to that, and ideal gases with their full entropy. There's no tunnelling, and equivalent paths count once. Diffusion and a molecule's landing in its adsorbed state are assumed to have no barrier. An atom joins or leaves a solid, with no barrier, as a bare adatom. On a flat face a lone one usually lies well above the solid, so the last ligand may leave more easily at a real step or island. A metal atom can also do so with one of the face's O, as at a kink, and in a further run with one halogen. Either can give etching, which may or may not be real. Where DFT's layers of a compound film's own elements, or of Al or Zn, gather into islands, atoms also pass straight between those and the solids, which can speed etching as well as growth, though a step's values are a lone adatom's. Other atoms first have to leave theirs.", "simulation": "Our own mean-field rate equations, with 15 sites a nm² and nothing fitted to measurements, ran from the clean face for up to 100 cycles. Residues can go on building up for thousands, so even a growth that isn't marked as still changing may later fall, or stop. By-products never return, one with a metal, Si or B but no C or H leaves no faster than its vapour pressure in that functional allows (where it isn't also a reactant, and the calculated solids and 100 Pa of O2 can make it up; RPBE's is often many powers of ten above the others', and can give false etching), and the face keeps its structure. In a cycle, residues stay on top and block the face, and a solid that their chemical potentials favour is only noted. The precursor was also run by itself, on the steps that all its cycles on this face share, and once more with its metal's carbides, nitrides, oxides and phosphides free to grow and one atomic layer of the film within reach. Any carbon of its own can also become graphite, with no barrier, in a third such run, and in no other. In those three its own O, and its N except on a nitride, are crowded as its other fragments are. No other solid has a surface of its own, so the model can miss the growth of an oxide that ends a real window. The cycles ended sooner only where they repeated exactly, or were very slow to integrate. Any others are marked as still changing if their deposit varied by over 5% plus 0.005 atoms a nm² in the last 30, unless they swing. A swing's mean can depend on the time steps. Bare foreign adatoms that are under 1e-20 a site name no solid, unless the face also holds islands of them, or bare carbon chains.", "crowding": "A fragment's binding weakens as in DFT's layers of it, or of one with the same two or more atoms other than H, and steeply beyond the densest, which a small cell can make too sharp for a large ligand. Any other, and NH3, is raised by the layer's spreading pressure times its van der Waals footprint, and if it's volatile by at most its binding. Any attraction in DFT's layers is left out, unless single atoms gather into islands. A gas with a calculated vapour pressure counts as volatile above 1e-4 Pa, a sharp switch that can itself start or stop the growth. Only this cycle's own layers lend their curves, so another cycle on this face may crowd the same fragment differently. A molecule that may lie on top of the layer takes almost no room, so one that evaporates slowly can pile up past a layer. A metal complex's saddle is raised as its reactants are, and any other by the mean of its two sides. There are no hydrogen bonds between unlike species, so NH3 and H2O are hindered too much. In 5678 of our rev-vdW-DF2 calculations of a fragment or a saddle in a layer of another, made after this rule was chosen, the mean rise was 0.52 eV, and 0.80 eV by this rule, whose mean error was 0.50 eV (77% of the rises' mean size). 40% of those layers were of O, CO, Cl or F, and 75% on pure metals. A full layer can jam, since a step's products need their whole size in it, which can give a false lack of growth. Growth can be very sensitive to those sizes: making one residue 7% smaller cut one cycle's a hundredfold, and giving fragments that differ only in H their own sizes, in place of one, moved some onsets by over 200 K, in several functionals alike. The model also assumes that H crowds only H, that bare metal atoms crowd only each other, that a co-reactant's own O, N, halogen, Si, B, Al or Zn species crowd only each other (but for O beside a halide or oxide precursor), and that all the rest crowd each other. In DFT's layers those groups do crowd each other. The assumption stands in for a real layer's defects and for reactions on top of it, so the groups' amounts can add up to more than a real face holds. One further run has a single group. Where a layer was calculated in two cells, and its lone fragment binds more strongly in the wider one than in the narrower, that gain is left out, as is any smaller repulsion."}, "checks_against_measurements": ["This model missed our pass mark against published processes (70% of each outcome right, and temperatures within 50 K, better than guessing their median and 75% in order). So did an earlier version, whose cases guided its changes. It ran at its own doses, on flat faces, and is fitted to no case, but wasn't built blind to any. Growth counted, self-limited or not, at any temperature that the paper tried, unless one foreign solid stayed favoured. The figures are rev-vdW-DF2's. Its new cases are too few for a pass. Of 6 processes that grew the metal, it grew it in 3, but all of those are just old cases with one more dose. In 6 that grew an oxide or a nitride, it grew no metal, but nothing else either. For 7 precursors, its temperatures of decomposition were a mean 219 K from the published ones (42% of the absolute temperature; +162 K with its sign), or 120 K (23%; +40 K) if their carbon can become graphite, against 85 K for guessing their median. Many of the published ones are only upper bounds, and one is disputed. On the old cases, which are no test of the changes, it grew the metal in 19 of the 24 that did (RPBE in 4, and rev-vdW-DF2 in 2 if every adsorbate crowds every other), and wrongly in 3 of the 11 that didn't. It was off by 78 K (16%; +58 K) in 18 lowest reported temperatures of growth, against 47 K for guessing, and by 267 K (50%; +255 K) in 8 of decomposition, or 126 K (24%; +37 K) with graphite, against 86 K. Temperatures outside 50 to 650 °C count as those ends, and without graphite 9 of the 15 precursors didn't decompose below 650 °C. Most of the processes that grew the metal burn the ligands of Ru, Rh or Ir, and none confirms the model's growth from a chloride, or of a silicide or an aluminide.", "The model also missed our pass mark on published processes for Co, Cu, Ni, Pt, W and four nitrides, with no silicide or aluminide among them. They were listed beforehand, but the model was then changed after runs on closely related cycles, and a few weren't calculated. In rev-vdW-DF2 it grew the metal in 13 of 15 that did (7 if every adsorbate crowds every other, and 4 in RPBE), though two of those were only a Cu precursor's own decomposition. The count stayed at 13 until more of nitrogen's steps were added, which made it 14, but that came after these results had been seen, so the gain is no test. It grew the metal in just 2 of 12 more that had been set aside as poorer tests. It grew a conducting nitride in 2 of 10 that did, and only from 450 °C. Of 28 that gave an oxide, another nitride or nothing, it wrongly grew the conductor in 11 (4 with that crowding), and nothing in 14. With O₂ or O₃ as the only co-reactant, all 12 processes of Co, Cu, Ni and W really gave oxides, but it gave the metal in 7. It was off by a mean 122 K (23% of the absolute temperature; +89 K with its sign) in 11 lowest reported temperatures of growth, most of all on the nitrides, against 79 K for guessing their median. In 11 temperatures of decomposition, many only bounds and none on Cu or Ni, it was off by 264 K (51%; +264 K), or 135 K (26%; +84 K) with graphite, against 66 K. Those figures count as 650 °C the 2 that didn't grow below that, and the 7 that didn't decompose (1 with graphite).", "Against the tabulated enthalpies of 26 whole reactions of 12 precursors (halides, carbonyls and RuO₄), for each molecule of precursor, the mean absolute error was 1.57 eV (47% of the mean size) in rev-vdW-DF2, 1.59 (47%) in r²SCAN+rVV10, 1.94 (57%) in optB88-vdW and 1.76 (52%) in RPBE. Every one was too far uphill in every method, so the methods' spread doesn't show this error. VASP repeated three of them in all but RPBE, and was a further 0.05 to 0.36 eV uphill (2% to 13% of the error). In rev-vdW-DF2, 93 differences between them of over 0.3 eV (5.1 on average) were 15% off, and 95% had the right sign. So rev-vdW-DF2 missed our pass mark (0.5 eV and 15%). For 3 that burn two precursors' ligands, the mean absolute error was 5.53 eV (8.9% of the mean size) in rev-vdW-DF2, 4.46 (7.1%) in r²SCAN+rVV10, 5.67 (9.1%) in optB88-vdW and 4.88 (7.8%) in RPBE. So rev-vdW-DF2 missed our pass mark (the same).", "Against 15 barriers of small molecules on Ru, Rh, Ir and NiAl, derived from measurements (three are those of functionals that match molecular beams, one of them RPBE), the mean absolute error was 0.41 eV (46% of the mean size) in rev-vdW-DF2, 0.50 (55%) in r²SCAN+rVV10, 0.35 (39%) in optB88-vdW and 0.16 (18%) in RPBE. On average rev-vdW-DF2 put the 7 from the gas 0.56 eV (77%) too low, the 5 splittings on the surface 0.29 eV (31%) too low and the 3 recombinations 0.28 eV (22%) too high. In rev-vdW-DF2, 29 differences between them of over 0.2 eV (0.87 on average) were 58% off, and 86% had the right sign. So rev-vdW-DF2 missed our pass mark (0.2 eV and 25%, with differences under 50% off and 85% right in sign). RPBE met it. Trends between faces are barely tested. No measured case had a halogen, a precursor or a large ligand, or was on Mo or a silicide.", "Against 9 binding energies of H, O and small molecules on Ru, Rh and Ir, derived from measurements, the mean absolute error was 0.33 eV (29% of the mean size) in rev-vdW-DF2, 0.49 (43%) in r²SCAN+rVV10, 0.33 (29%) in optB88-vdW and 0.29 (25%) in RPBE. In rev-vdW-DF2, all of them were too strong. RPBE's error is mostly that of NH₃ and two alkanes, which it binds too weakly or not at all. In rev-vdW-DF2, 7 differences between them of over 0.2 eV (0.61 on average) were 25% off, and 100% had the right sign. So rev-vdW-DF2 missed our pass mark (0.2 eV and 25%, with differences under 50% off and 85% right in sign). Trends between faces are barely tested. No measured case had a halogen, a precursor or a large ligand, or was on Mo or a compound."], "this_network": {"fragments": 58, "steps": {"with a saddle": 82, "with no saddle on their lowest proposed path": 2, "with an estimated top": 1}, "layers": 11}, "how_steps_are_given": "Each functional's list is the reaction energy and the barrier (electronic, in eV), and log10 of the rate constant per second at 200, 300 and 400 °C. All are for the bare face, and count from reactants that lie apart, so crowding changes them. A rate is the constant times each reactant's coverage, and a landing's is for one site at its dose's pressure. The bonds and the prefactor are rev-vdW-DF2's, and the prefactor goes with the electronic barrier at 300 °C. The lists of fastest steps rank only scissions, chosen transfers and desorption, and not additions or most other reverse steps, which may be faster.", "cycle": {"simulation": "rev-vdW-DF2's at 350 °C", "outcome": "self-limited growth", "its last cycle's balance for each Ru atom, to two figures, without traces but with side reactions, which an endless supply of gas can make huge": "Ru(tmm)(CO)3(g) + 7.1 H2O(g) → Ru(s) + 3.1 CO2(g) + 3.9 CO(g) + 10 H2(g)", "route": "One closed route along that cycle's net flows, for one unit of Ru. Others run beside it, so its net reaction needn't be the balance.", "net": {"reaction": "Ru(tmm)(CO)3(g) + 4 H2O(g) → Ru(s) + 7 CO(g) + 7 H2(g)", "electronic energy, and free energy at 200, 300 and 400 °C with each gas at 1 bar, in eV": {"rev-vdW-DF2": [8.99, 1.59, 0.39, -0.82], "r²SCAN+rVV10": [9.95, 2.56, 1.35, 0.14], "optB88-vdW": [8.48, 1.09, -0.12, -1.33], "RPBE": [8.23, 0.83, -0.37, -1.58]}, "agreement": "The functionals disagree on the sign at 300 °C, where they differ by up to 1.72 eV, or 309% of its mean size.", "by_other_methods": {"about": "Enthalpy at 298 K, partly from measurement. The gases and the solid's free atoms are in each method, in Gaussians, with rev-vdW-DF2's vibrations. The atoms condense by their elements' measured enthalpies of sublimation (CRC Handbook, 2000), and a compound forms from its elements in rev-vdW-DF2. It has no spin–orbit coupling, whose lowering of a heavy atom would put deposition further downhill. No rate or simulation uses it. Against the tabulated enthalpies of 12 reductions of gaseous halides and oxides by H₂, the mean absolute error was 0.46 eV (20% of the mean size) in ωB97M-V, 0.55 (23%) in ωB97M(2) and 0.35 (15%) in CCSD(T). So ωB97M-V missed our pass mark (0.5 eV and 15%). On the 26 reactions by which the slabs' methods were checked, the mean absolute error was 0.72 eV (21% of the mean size) in ωB97M-V, 0.85 (25%) in ωB97M(2) and 0.32 (9.4%) in CCSD(T). On the 3 that burn ligands, the mean absolute error was 1.68 eV (2.7% of the mean size) in ωB97M-V, 1.68 (2.7%) in ωB97M(2) and 0.32 (2.1%) in CCSD(T) (on the 1 that gave a value). No scored case had Rh or Ir.", "enthalpy_at_25_°C_eV": {"CCSD(T)": 6.04, "ωB97M-V": 5.7, "ωB97M(2)": 6.47}}}, "doses": [{"dose": "Ru(tmm)(CO)3", "sum": "Ru(tmm)(CO)3(g) + O* → Ru(s) + CHCC* + 4 CO(g) + 5/2 H2(g)", "steps": [{"step": "Ru(tmm)(CO)3(g) → Ru(tmm)(CO)3*", "rev-vdW-DF2": [-4.3, 0.0, 3.7, 3.7, 3.6], "r²SCAN+rVV10": [-4.97, 0.0, 3.7, 3.7, 3.6], "optB88-vdW": [-4.0, 0.0, 3.7, 3.7, 3.6], "RPBE": [-1.7, 0.0, 3.7, 3.7, 3.6]}, {"step": "Ru(tmm)(CO)3* → Ru(tmm)(CO)2* + CO*", "rev-vdW-DF2": [-0.86, 0.17, 10.9, 11.2, 11.5], "r²SCAN+rVV10": [-0.85, 0.2, 10.6, 11.0, 11.3], "optB88-vdW": [-0.88, 0.14, 11.3, 11.6, 11.7], "RPBE": [-0.72, 0.08, 11.9, 12.1, 12.2], "bonds_at_the_saddle": "Ru–C 2.16 Å", "log10_prefactor": 12.8}, {"step": "Ru(tmm)(CO)2* → Ru(tmm)(CO)* + CO*", "rev-vdW-DF2": [-0.38, 0.36, 10.0, 10.7, 11.2], "r²SCAN+rVV10": [-0.39, 0.45, 9.0, 9.9, 10.5], "optB88-vdW": [-0.32, 0.26, 11.0, 11.5, 11.9], "RPBE": [-0.53, 0.05, 13.0, 13.1, 13.1], "bonds_at_the_saddle": "Ru–C 2.41 Å", "log10_prefactor": 13.9}, {"step": "Ru(tmm)(CO)* → Ru(tmm)* + CO*", "rev-vdW-DF2": [-0.11, 0.2, 10.7, 11.1, 11.3], "r²SCAN+rVV10": [-0.15, 0.22, 10.5, 10.9, 11.2], "optB88-vdW": [-0.09, 0.11, 11.6, 11.8, 12.0], "RPBE": [-0.12, 0.09, 11.8, 12.0, 12.2], "bonds_at_the_saddle": "Ru–C 2.28 Å", "log10_prefactor": 12.8}, {"step": "Ru(tmm)* → Ru* + tmm*", "rev-vdW-DF2": [-0.08, 0.28, 9.9, 10.4, 10.8], "r²SCAN+rVV10": [0.0, 0.36, 9.0, 9.6, 10.1], "optB88-vdW": [-0.09, 0.25, 10.2, 10.6, 11.0], "RPBE": [0.04, 0.37, 8.9, 9.6, 10.1], "bonds_at_the_saddle": "Ru–C 2.90 Å", "log10_prefactor": 12.8}, {"step": "tmm* → CH2C(CH)CH2* + H*", "rev-vdW-DF2": [-0.13, 0.47, 9.1, 9.9, 10.4], "r²SCAN+rVV10": [-0.21, 0.49, 9.0, 9.7, 10.3], "optB88-vdW": [-0.04, 0.53, 8.5, 9.4, 9.9], "RPBE": [-0.05, 0.48, 9.1, 9.8, 10.3], "bonds_at_the_saddle": "C–H 1.65 Å", "log10_prefactor": 14.0}, {"step": "CH2C(CH)CH2* → CH2C(C)CH2* + H*", "rev-vdW-DF2": [-0.55, 0.26, 11.3, 11.6, 11.8], "r²SCAN+rVV10": [-0.65, 0.23, 11.6, 11.9, 12.1], "optB88-vdW": [-0.46, 0.33, 10.5, 11.0, 11.3], "RPBE": [-0.59, 0.22, 11.6, 11.9, 12.1], "bonds_at_the_saddle": "C–H 1.45 Å", "log10_prefactor": 13.9}, {"step": "CH2C(C)CH2* → CH2C(C)CH* + H*", "rev-vdW-DF2": [-0.15, 0.55, 8.4, 9.2, 9.7], "r²SCAN+rVV10": [-0.22, 0.55, 8.4, 9.2, 9.8], "optB88-vdW": [-0.02, 0.66, 7.2, 8.2, 8.9], "RPBE": [0.01, 0.71, 6.7, 7.8, 8.6], "bonds_at_the_saddle": "C–H 1.63 Å", "log10_prefactor": 14.0}, {"step": "CH2C(C)CH* → CH2CC* + CH*", "rev-vdW-DF2": [-0.83, 0.66, 6.6, 7.8, 8.6], "r²SCAN+rVV10": [-0.95, 0.67, 6.5, 7.7, 8.6], "optB88-vdW": [-0.82, 0.68, 6.4, 7.6, 8.4], "RPBE": [-0.86, 0.67, 6.5, 7.7, 8.5], "bonds_at_the_saddle": "C–C 1.98 Å", "log10_prefactor": 13.6}, {"step": "CH2CC* → CHCC* + H*", "rev-vdW-DF2": [-0.24, 0.49, 9.4, 10.1, 10.6], "r²SCAN+rVV10": [-0.31, 0.49, 9.4, 10.1, 10.6], "optB88-vdW": [-0.12, 0.59, 8.3, 9.2, 9.8], "RPBE": [-0.1, 0.61, 8.2, 9.1, 9.7], "bonds_at_the_saddle": "C–H 1.56 Å", "log10_prefactor": 14.4}, {"step": "Ru* → Ru(s)", "reaction_energy_eV": {"rev-vdW-DF2": -0.82, "r²SCAN+rVV10": -0.86, "optB88-vdW": -0.75, "RPBE": -0.7}}, {"step": "CO* → CO(g)", "times": "4", "rev-vdW-DF2": [2.19, 2.19, -6.9, -2.9, -0.2], "r²SCAN+rVV10": [2.37, 2.37, -8.8, -4.5, -1.5], "optB88-vdW": [2.07, 2.07, -5.6, -1.8, 0.7], "RPBE": [1.63, 1.63, -0.9, 2.0, 4.0], "log10_prefactor": 16.3}, {"step": "2 H* → H2*, with no saddle by assumption", "times": "5/2", "note": "Many starts of H2* fell apart as they relaxed on the learned potential PET-MAD, so the simulation lets it split and rejoin with no saddle, beside any path that has one. DFT didn't test that.", "reaction_energy_eV": {"rev-vdW-DF2": 0.81, "r²SCAN+rVV10": 0.92, "optB88-vdW": 0.74, "RPBE": 0.74}}, {"step": "H2* → H2(g)", "times": "5/2", "rev-vdW-DF2": [0.53, 0.53, 9.0, 9.9, 10.5], "r²SCAN+rVV10": [0.68, 0.68, 7.4, 8.6, 9.4], "optB88-vdW": [0.47, 0.47, 9.6, 10.4, 10.9], "RPBE": [0.32, 0.32, 11.3, 11.8, 12.1], "log10_prefactor": 14.6}, {"step": "CCO* → CO* + C*", "rev-vdW-DF2": [-0.98, 0.49, 8.1, 8.9, 9.5], "r²SCAN+rVV10": [-1.14, 0.44, 8.6, 9.3, 9.8], "optB88-vdW": [-0.84, 0.61, 6.8, 7.8, 8.6], "RPBE": [-0.78, 0.59, 7.0, 8.0, 8.7], "bonds_at_the_saddle": "C–C 1.67 Å", "log10_prefactor": 13.2}, {"step": "CH* + C* → CHC*", "rev-vdW-DF2": [1.05, 1.58, -3.8, -0.8, 1.3], "r²SCAN+rVV10": [1.2, 1.72, -5.2, -2.0, 0.2], "optB88-vdW": [0.97, 1.55, -3.5, -0.6, 1.4], "RPBE": [0.96, 1.52, -3.1, -0.3, 1.7], "bonds_at_the_saddle": "C–C 1.92 Å", "log10_prefactor": 13.1}, {"step": "CHC* → C2* + H*", "rev-vdW-DF2": [0.4, 1.44, -0.4, 2.0, 3.7], "r²SCAN+rVV10": [0.31, 1.44, -0.4, 2.0, 3.7], "optB88-vdW": [0.47, 1.51, -1.2, 1.3, 3.1], "RPBE": [0.49, 1.49, -1.0, 1.5, 3.3], "bonds_at_the_saddle": "C–H 1.46 Å", "log10_prefactor": 14.6}, {"step": "C2* + O* → CCO*", "rev-vdW-DF2": [0.18, 1.66, -4.6, -1.5, 0.6], "r²SCAN+rVV10": [0.36, 1.82, -6.3, -2.9, -0.6], "optB88-vdW": [0.07, 1.6, -3.9, -1.0, 1.1], "RPBE": [-0.18, 1.67, -4.7, -1.6, 0.6], "bonds_at_the_saddle": "C–O 1.85 Å", "log10_prefactor": 13.1}]}, {"dose": "H2O", "sum": "CHCC* + 4 H2O(g) → 3 CO(g) + 9/2 H2(g) + O*", "steps": [{"step": "CHCC* → CHC* + C*", "rev-vdW-DF2": [-0.85, 0.91, 3.7, 5.3, 6.5], "r²SCAN+rVV10": [-0.99, 0.87, 4.2, 5.7, 6.8], "optB88-vdW": [-0.73, 1.04, 2.4, 4.3, 5.6], "RPBE": [-0.79, 0.96, 3.2, 4.9, 6.1], "bonds_at_the_saddle": "C–C 1.82 Å", "log10_prefactor": 13.4}, {"step": "H2O(g) → H2O*", "times": "4", "rev-vdW-DF2": [-0.65, 0.0, 5.3, 5.2, 5.2], "r²SCAN+rVV10": [-0.78, 0.0, 5.3, 5.2, 5.2], "optB88-vdW": [-0.66, 0.0, 5.3, 5.2, 5.2], "RPBE": [-0.26, 0.0, 5.3, 5.2, 5.1]}, {"step": "CHC* → C2* + H*", "values": "as above"}, {"step": "2 H* → H2*, with no saddle by assumption", "times": "9/2", "values": "as above"}, {"step": "H2* → H2(g)", "times": "9/2", "values": "as above"}, {"step": "CCO* → CO* + C*", "values": "as above"}, {"step": "CO* → CO(g)", "times": "3", "values": "as above"}, {"step": "C2* + O* → CCO*", "values": "as above"}, {"step": "H2O* + O* → 2 OH*", "times": "4", "rev-vdW-DF2": [-0.23, 0.38, 8.0, 8.6, 9.0], "r²SCAN+rVV10": [-0.36, 0.35, 8.3, 8.8, 9.2], "optB88-vdW": [-0.21, 0.35, 8.3, 8.8, 9.2], "RPBE": [0.07, 0.53, 6.4, 7.3, 7.9], "bonds_at_the_saddle": "O–H 1.05 Å, H–O 1.48 Å", "log10_prefactor": 11.9}, {"step": "OH* → H* + O*", "times": "8", "rev-vdW-DF2": [-0.59, 0.73, 6.9, 7.9, 8.7], "r²SCAN+rVV10": [-0.61, 0.83, 5.9, 7.1, 8.0], "optB88-vdW": [-0.55, 0.77, 6.4, 7.6, 8.4], "RPBE": [-0.6, 0.74, 6.8, 7.8, 8.6], "bonds_at_the_saddle": "O–H 1.35 Å", "log10_prefactor": 14.4}, {"step": "C* + O* → CO*", "times": "2", "rev-vdW-DF2": [0.78, 2.29, -10.9, -6.7, -3.7], "r²SCAN+rVV10": [0.95, 2.45, -12.6, -8.1, -4.9], "optB88-vdW": [0.69, 2.28, -10.8, -6.6, -3.6], "RPBE": [0.52, 2.25, -10.5, -6.4, -3.4], "bonds_at_the_saddle": "C–O 1.76 Å", "log10_prefactor": 13.4}]}]}, "competing_reactions": {"fastest_steps_of_each_reactant_and_ligand": {"Ru(tmm)(CO)3*": [{"step": "Ru(tmm)(CO)3* → Ru(tmm)(CO)2* + CO*", "values": "as above"}, {"step": "Ru(tmm)(CO)3* → Ru(CH2C(CH)CH2)(CO)3* + H*", "rev-vdW-DF2": [-0.74, 0.55, 8.8, 9.6, 10.1], "r²SCAN+rVV10": [-0.79, 0.57, 8.6, 9.4, 10.0], "optB88-vdW": [-0.74, 0.63, 8.0, 8.9, 9.6], "RPBE": [-0.68, 0.63, 7.9, 8.9, 9.5], "bonds_at_the_saddle": "C–H 1.67 Å", "log10_prefactor": 14.4}, {"step": "Ru(tmm)(CO)3* → Ru(CO)3* + tmm*", "note": "Its top is the highest of several saddles. In DFT further bonds parted beyond its top.", "rev-vdW-DF2": [-0.61, 0.77, 6.7, 7.9, 8.8], "r²SCAN+rVV10": [-0.61, 0.77, 6.8, 8.0, 8.8], "optB88-vdW": [-0.61, 0.9, 5.4, 6.8, 7.8], "RPBE": [-0.48, 0.98, 4.5, 6.1, 7.2], "bonds_at_the_saddle": "Ru–C 3.27 Å", "log10_prefactor": 14.7}, {"step": "Ru(tmm)(CO)3* → Ru(tmm)(CO)3(g)", "rev-vdW-DF2": [4.3, 4.3, -27.2, -19.1, -13.4], "r²SCAN+rVV10": [4.97, 4.97, -34.3, -24.9, -18.4], "optB88-vdW": [4.0, 4.0, -24.0, -16.4, -11.2], "RPBE": [1.7, 1.7, 0.6, 3.8, 6.0], "log10_prefactor": 18.8}], "H2O*": [{"step": "H2O* → H2O(g)", "rev-vdW-DF2": [0.65, 0.65, 8.6, 9.6, 10.3], "r²SCAN+rVV10": [0.78, 0.78, 7.3, 8.5, 9.4], "optB88-vdW": [0.66, 0.66, 8.5, 9.6, 10.2], "RPBE": [0.26, 0.26, 12.8, 13.1, 13.1], "log10_prefactor": 15.4}, {"step": "H2O* + O* → 2 OH*", "values": "as above"}, {"step": "H2O* → OH* + H*", "rev-vdW-DF2": [-0.82, 0.63, 7.2, 8.0, 8.6], "r²SCAN+rVV10": [-0.97, 0.66, 6.9, 7.8, 8.4], "optB88-vdW": [-0.76, 0.68, 6.7, 7.6, 8.3], "RPBE": [-0.52, 0.87, 4.7, 5.9, 6.8], "bonds_at_the_saddle": "O–H 1.27 Å", "log10_prefactor": 13.6}], "tmm*": [{"step": "tmm* → CH2C(CH)CH2* + H*", "values": "as above"}], "CO*": [{"step": "CO* → C* + O*", "rev-vdW-DF2": [-0.78, 1.51, -3.3, -0.5, 1.4], "r²SCAN+rVV10": [-0.95, 1.5, -3.2, -0.5, 1.4], "optB88-vdW": [-0.69, 1.59, -4.1, -1.3, 0.8], "RPBE": [-0.52, 1.73, -5.6, -2.5, -0.3], "bonds_at_the_saddle": "C–O 1.76 Å", "log10_prefactor": 12.7}, {"step": "CO* → CO(g)", "values": "as above"}]}, "the_precursor_alone": {"about": "One dose and purge of the precursor on the clean face at 400 °C, in rev-vdW-DF2's simulation.", "gases_given_off_less_taken_up_per_nm2": {"CO(g)": 12, "H2(g)": 9.3, "Ru(tmm)(CO)3(g)": -4.0}, "left_on_each_nm2": {"CHCC*": 5.1, "C2*": 0.3}, "one_of_its_routes": "Ru(tmm)(CO)3(g) → Ru(s) + 4/3 CHCC* + 3 CO(g) + 7/3 H2(g)", "steps": [{"step": "Ru(tmm)(CO)3(g) → Ru(tmm)(CO)3*", "values": "as above"}, {"step": "Ru(tmm)(CO)3* → Ru(tmm)(CO)2* + CO*", "values": "as above"}, {"step": "Ru(tmm)(CO)2* → Ru(tmm)(CO)* + CO*", "values": "as above"}, {"step": "Ru(tmm)(CO)* → Ru(tmm)* + CO*", "values": "as above"}, {"step": "Ru(tmm)* → Ru* + tmm*", "values": "as above"}, {"step": "tmm* → CH2C(CH)CH2* + H*", "values": "as above"}, {"step": "CH2C(CH)CH2* → CH2C(C)CH2* + H*", "values": "as above"}, {"step": "CH2C(C)CH2* → CH2C(C)CH* + H*", "values": "as above"}, {"step": "CH2C(C)CH* → CH2CC* + CH*", "values": "as above"}, {"step": "CH2CC* → CHCC* + H*", "values": "as above"}, {"step": "CO* → CO(g)", "times": "3", "values": "as above"}, {"step": "CH* → C* + H*", "times": "2/3", "rev-vdW-DF2": [-0.12, 0.9, 5.1, 6.6, 7.6], "r²SCAN+rVV10": [-0.23, 0.88, 5.3, 6.8, 7.8], "optB88-vdW": [-0.03, 1.01, 4.0, 5.7, 6.8], "RPBE": [-0.03, 0.97, 4.4, 6.0, 7.1], "bonds_at_the_saddle": "C–H 1.47 Å", "log10_prefactor": 14.5}, {"step": "CH* + C* → CHC*", "times": "1/3", "values": "as above"}, {"step": "CHC* + C* → CHCC*", "times": "1/3", "rev-vdW-DF2": [0.85, 1.76, -5.8, -2.5, -0.2], "r²SCAN+rVV10": [0.99, 1.86, -6.8, -3.3, -0.9], "optB88-vdW": [0.73, 1.76, -5.8, -2.5, -0.2], "RPBE": [0.79, 1.75, -5.6, -2.3, -0.1], "bonds_at_the_saddle": "C–C 1.82 Å", "log10_prefactor": 13.0}, {"step": "2 H* → H2*, with no saddle by assumption", "times": "7/3", "values": "as above"}, {"step": "H2* → H2(g)", "times": "7/3", "values": "as above"}, {"step": "Ru* → Ru(s)", "values": "as above"}]}, "by_thermodynamics": {"about": "Each reactant's most favourable overall reaction by itself or with the film, whatever its rate, among the calculated solids and this network's gases, by rev-vdW-DF2's free energy at 300 °C.", "Ru(tmm)(CO)3": {"reaction": "Ru(tmm)(CO)3(g) → Ru(s) + 4 C(s) + 3/2 CO2(g) + 3/2 CH4(g)", "electronic energy, and free energy at 200, 300 and 400 °C with each gas at 1 bar, in eV": {"rev-vdW-DF2": [-3.36, -4.34, -4.53, -4.72], "r²SCAN+rVV10": [-3.42, -4.4, -4.59, -4.78], "optB88-vdW": [-3.28, -4.26, -4.45, -4.64], "RPBE": [-2.65, -3.63, -3.83, -4.01]}, "agreement": "The functionals agree on the sign at 300 °C, where they differ by up to 0.76 eV, or 17% of its mean size."}, "H2O": "none"}, "decomposition_in_the_gas": {"method": "Single points in Gaussian bases in our DFT code, on PBE0-D3(BJ) structures, for the single steps that a search with the learned potential OrbMol-v2 found likeliest. Saddles have transition-state theory's rates, and bonds that break without one a ceiling, from rejoining at every collision. The rates are for 10 Pa of the vapour in 100 Pa of N2, and are forward ones alone, so less is lost where the products rejoin. Surfaces, chains and routes of several steps aren't counted, and can be far faster. Against 5 measured rates of silanes' and aluminium alkyls' eliminations at high pressure, the rates were off by a mean factor of 18.1 in ωB97M-V, 19.8 in PBE0-D3(BJ) and 86.0 in r²SCAN-D4. As free-energy barriers, in ωB97M-V, 8 differences between them of over 0.2 eV (0.68 on average) were 29% off, and 100% had the right sign. So ωB97M-V missed our pass mark (tenfold, with differences under 50% off and 85% right in sign). No transition metal's rate was checked, nor the slowing at low pressure. These rates aren't in the simulation.", "Ru(tmm)(CO)3": {"fastest_at_400_°C": "Ru(tmm)(CO)3 → Ru(tmm)(CO)2 + CO", "log10 of a ceiling on the calculated channels' forward rate per second at 200, 300 and 400 °C": {"ωB97M-V": [-0.9, 2.5, 4.6], "PBE0-D3(BJ)": [-3.2, 0.6, 3.2], "r²SCAN-D4": [-3.7, 0.2, 2.9], "ωB97M(2)": [-2.6, 1.1, 3.6], "CCSD(T)": [-1.5, 2.0, 4.3]}}, "H2O": {"fastest_at_400_°C": "H2O → OH + H", "log10 of a ceiling on the calculated channels' forward rate per second at 200, 300 and 400 °C": {"ωB97M-V": [-45.4, -36.0, -29.4], "PBE0-D3(BJ)": [-44.1, -35.0, -28.5], "r²SCAN-D4": [-44.1, -34.9, -28.5], "ωB97M(2)": [-45.7, -36.3, -29.6], "CCSD(T)": [-45.7, -36.3, -29.6]}}}}, "simulated_growth": {"about": "Simulated every 25 °C. Growth is the metal's atoms a nm² in the last cycle, and counts from 0.15. It's unlimited, as in chemical vapour deposition, if it's over 30 or if a dose of the precursor by itself still deposits over a quarter as much after 200 to 1,900 s of it, on the shared steps, which lack any traps or routes that this cycle's add. That deposit may then still be changing, by tenfold or more. What one reactant deposits otherwise is named at about that share, and etching is a net loss of the metal. Such rates assume an endless supply of gas. Self-limited growth needn't be saturated, since the cycle may clear the residues that stop a reactant by itself. A window is where growth is self-limited, the metal's share of the deposit is within 9 at.% of the film's, the precursor doesn't go on depositing with its residues, and no foreign solid is named. One is named only if it's favoured at the end of every dose (in unlimited growth, of the precursor's), among the elements and the incomplete set of compounds, nearly all binary, that were calculated. The face also has to hold over one atom a nm² of each of its foreign elements, even if only in whole ligands, so a solid may be favoured within a window too. Of several, the one that gains most for each of its atoms is named, though another may be more stable. All four functionals put every checked deposition from a halide, a carbonyl or RuO4 too far uphill, by about half of its enthalpy's mean size, so a lack of growth, or etching, may be false even where they agree.", "doubt": "The precursor's carbon has no sink in the model's main runs, so any that stays shuts the face, and limits the growth by assumption. A lack of deposition by the precursor alone, or a window's upper end, is therefore no sign that it's stable. In the other limit, if its carbon can also become graphite with no barrier, which may be too easy, the precursor alone first goes on depositing at 275 °C in rev-vdW-DF2. Only bare C atoms and chains become graphite, so any other fragments can jam the face, and delay that by over 100 K. Whether rev-vdW-DF2 has a window rests on which adsorbates are assumed to crowd each other.", "rev-vdW-DF2": {"outcomes": {"50 to 200 °C": "no growth of Ru, with solid C favoured", "225 to 250 °C": "self-limited growth, with solid C favoured", "275 to 650 °C": "self-limited growth"}, "°C": [100, 150, 200, 250, 300, 350, 400], "Ru in a cycle": [0, 0, 0.12, 2.4, 4.5, 5.2, 5.8], "Ru from the precursor alone, with no sink for its carbon": [0, 0, 0, 0, 0, 0, 0], "Ru from the precursor alone, if its residues can form solids, and its carbon graphite, with no barrier": [0, 0, 0, 0.019, 5.4, 7.0, 26], "C left in broken ligands by its first dose": [8.2, 15, 16, 16, 16, 16, 16], "at_200_°C_where_the_cycles_give_no_growth": {"left_on_each_nm2": {"O*": 9.5, "CHCC*": 5.0, "C*": 0.18, "H*": 0.12}, "most_limiting_step": "C* + O* → CO*, in the dose and purge of H2O. Its barrier on the bare face is 2.29 eV. Made ten times faster both ways, it raises the growth a few cycles later from 0.12 to 0.49, the most of 30 tried that pile up no residue. Over the last 20 of 200 more cycles the mean growth is 0.5 with that haste, and 0.12 without."}}, "r²SCAN+rVV10": {"outcomes": {"50 to 200 °C": "no growth of Ru, with solid C favoured", "225 to 250 °C": "self-limited growth, with solid C favoured", "275 to 650 °C": "self-limited growth"}, "°C": [100, 150, 200, 250, 300, 350, 400], "Ru in a cycle": [0, 0, 0, 1.6, 3.8, 4.7, 5.5], "Ru from the precursor alone, with no sink for its carbon": [0.019, 0, 0, 0, 0, 0, 0], "Ru from the precursor alone, if its residues can form solids, and its carbon graphite, with no barrier": [0.024, 0, 0, 0, 5.3, 6.0, 14], "C left in broken ligands by its first dose": [7.5, 12, 16, 16, 16, 16, 16], "at_200_°C_where_the_cycles_give_no_growth": {"left_on_each_nm2": {"O*": 11, "CHCC*": 5.3, "H*": 0.37}, "most_limiting_step": "CHCC* → CHC* + C*, in the dose and purge of H2O. Its barrier on the bare face is 0.87 eV. Made ten times faster both ways, it raises the growth a few cycles later from 0.00019 to 0.0014, the most of 1 tried that pile up no residue. Over the last 20 of 200 more cycles the mean growth is 0.0019 with that haste, and 0.00019 without."}}, "optB88-vdW": {"outcomes": {"50 to 175 °C": "no growth of Ru, with solid C favoured", "200 to 225 °C": "self-limited growth, with solid C favoured", "250 to 650 °C": "self-limited growth"}, "°C": [100, 150, 200, 250, 300, 350, 400], "Ru in a cycle": [0, 0, 0.32, 3.2, 4.2, 4.5, 5.8], "Ru from the precursor alone, with no sink for its carbon": [0, 0, 0, 0, 0, 0, 0], "Ru from the precursor alone, if its residues can form solids, and its carbon graphite, with no barrier": [0, 0, 0, 0, 5.3, 5.7, 10], "C left in broken ligands by its first dose": [10, 15, 16, 16, 16, 16, 16], "at_175_°C_where_the_cycles_give_no_growth": {"left_on_each_nm2": {"O*": 11, "CHCC*": 5.3}, "most_limiting_step": "The face is still slowly filling with O, of which the doses remove less than they bring."}}, "RPBE": {"outcomes": {"50 to 275 °C": "no growth of Ru, with solid C favoured", "300 to 325 °C": "self-limited growth, with solid C favoured", "350 to 650 °C": "self-limited growth"}, "°C": [100, 150, 200, 250, 300, 350, 400], "Ru in a cycle": [0, 0, 0, 0.071, 0.27, 0.53, 1.2], "Ru from the precursor alone, with no sink for its carbon": [0, 0, 0, 0, 0, 0, 0], "Ru from the precursor alone, if its residues can form solids, and its carbon graphite, with no barrier": [0, 0, 0.67, 5.4, 16, 1200, 11000], "C left in broken ligands by its first dose": [12, 11, 9.9, 9.7, 9.0, 8.1, 6.6], "at_275_°C_where_the_cycles_give_no_growth": {"left_on_each_nm2": {"O*": 4.6, "C*": 3.9, "CHCC*": 0.63}, "most_limiting_step": "H2O* + O* → 2 OH*, in the dose and purge of H2O. Its barrier on the bare face is 0.53 eV. Made ten times faster both ways, it raises the growth a few cycles later from 0.15 to 0.43, the most of 23 tried that pile up no residue. Over the last 20 of 200 more cycles the mean growth is 0.43 with that haste, and 0.15 without."}}, "rev-vdW-DF2, if every adsorbate crowds every other": {"50 to 625 °C": "no growth of Ru, with solid C favoured", "650 °C": "self-limited growth, with solid C favoured"}}, "one_simulated_cycle": {"about": "Cycle 3 of rev-vdW-DF2's simulation at 350 °C, on each nm². Only the largest amounts are given.", "doses": [{"dose": "Ru(tmm)(CO)3", "gases_given_off_less_taken_up": {"CO(g)": 19, "H2(g)": 13, "Ru(tmm)(CO)3(g)": -5.2, "CO2(g)": 3.2, "H2O(g)": 0.021}, "left_after_its_purge": {"CHCC*": 4.3, "C*": 0.95, "O*": 0.8}}, {"dose": "H2O", "gases_given_off_less_taken_up": {"H2(g)": 39, "H2O(g)": -37, "CO2(g)": 13, "CO(g)": 1.2}, "left_after_its_purge": {"O*": 11}}]}, "simulated_window_up_to_400_°C": {"rev-vdW-DF2": "275 to 400 °C", "r²SCAN+rVV10": "275 to 400 °C", "optB88-vdW": "250 to 400 °C", "RPBE": "350 to 400 °C", "agreement": "All have one, and share 350 to 400 °C.", "rev-vdW-DF2, if every adsorbate crowds every other": "none", "what the precursor's own deposition leaves of each window if its carbon can also become graphite with no barrier": {"rev-vdW-DF2": "none", "r²SCAN+rVV10": "none", "optB88-vdW": "250 to 275 °C", "RPBE": "none"}, "caveat": "Within rev-vdW-DF2's window, a long dose of the precursor by itself favours solid C. It might go on decomposing on that solid, which the model can't show, so a real window may end far lower.", "solids_within_a_cycle": "At 350 °C rev-vdW-DF2 favours solid C after Ru(tmm)(CO)3, by 0.76 eV an atom; and RuO2 after H2O, by 0.14 eV an atom. The model keeps such atoms on top, for another dose to remove, so a real film may be less pure, or that solid.", "self-limited growth, without the window's other conditions": {"rev-vdW-DF2": "225 to 400 °C", "r²SCAN+rVV10": "225 to 400 °C", "optB88-vdW": "200 to 400 °C", "RPBE": "300 to 400 °C"}}}